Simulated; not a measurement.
{"formula": "AgMnO2", "space_group": "C2/m", "property": "magnetocrystalline anisotropy and orbital moments", "method": {"name": "r²SCAN with spin–orbit coupling, in the projected form, by second variation", "program": "dft", "known_error": "Our tests hardly cover such a crystal, and so don't give its error. r²SCAN has no unique form for spins that can tilt. On 60 random magnets with small cells, in the DFT code but with older PAW data and coarser k-meshes, the spin–orbit part in its multicollinear form, which we trust less, differed from the projected form's by a median of 21%, and had the other sign for 6. In the projected form, second variation came within 10% of self-consistent runs for 56 of the 58 of those that had both."}, "notes": ["None of the insulators with first-row d³ or high-spin d⁵ ions that we set against measurement had a measured anisotropy over 0.3 meV per magnetic atom. Where the calculated one was larger, PBE and r²SCAN have differed by as much as a factor of two or three.", "The anisotropy is for 0 K, and includes the dipolar energy. We haven't tested the orbital moments against measurements.", "The remaining notes are on the crystal's structure and ground state.", "In our tests on oxides, the gap in r²SCAN with a U missed measured ones by 0.5 eV on average, and was about as often too wide as too narrow.", "r²SCAN+U can choose the wrong magnetic order, or give one to a crystal that really has none."], "caution": "Some of these results are doubtful; see the notes after them.", "values": {"anisotropy_constant_MJ_per_m3": 1.9, "anisotropy_energy_meV_per_magnetic_atom": 0.6, "easy_axis": "[1 −0.11 0.52]", "hard_axis": "[0.13 1 −0.19]", "direction_is_clear_of_the_known_error": null, "orbital_moments_μB": {"spins along [1 −0.11 0.52]": {"Mn": -0.019}, "spins along [−0.35 1 0.77]": {"Mn": -0.002}}}, "structure": {"cell": {"a": 5.595, "b": 2.901, "c": 6.348, "beta": 101.94}, "sites": [["Ag", "2a", 0, 0, 0], ["Mn", "2d", 0, 0.5, 0.5], ["O", "4i", 0.099, 0, 0.3353]], "relaxed_in": "r²SCAN+U (U = 1.7 eV on Mn)", "starting_structure": "a calculated one from the Materials Cloud three-dimensional crystals database, as copied in the data set Massive Atomic Diversity"}, "ground_state": {"method": "r²SCAN+U", "program": "dft", "energy_above_hull_meV_per_atom": 0, "magnetic_order": "antiferromagnetic"}, "notes_on_the_results": {"notes": ["In the calculated order, spins are opposed in all of the Mn–Mn pairs at 2.90 Å and in half at 3.15 Å. The real crystal's pattern can be another.", "These values may be far off, even in sign, since it is an insulator whose Mn has 4 of one spin's d orbitals, and none of the other's, over 80% full.", "Spin–orbit coupling is added to the collinear state by second variation. In r²SCAN the spin moments within atomic spheres are Mn ±3.27, O ±0.04 μB. This calculation leaves out the U, so its moments and gap differ from the ground state's. Without spin–orbit coupling, and on a rough k-mesh, the gap is about 0.9 eV.", "The easiest direction comes out as [1 −0.11 0.52]. Spins along [−0.35 1 0.77] cost 0.60 meV per magnetic atom more, and along [0.13 1 −0.19], the hardest, 0.73. The barrier between the first two is K = 1.90 MJ/m³. The order has less symmetry than the crystal, and this is for the domain whose spins are reversed by the shortest step along [110] and kept by that along [1 −1 0].", "In meV per magnetic atom, the energy along [−0.35 1 0.77] less that along [1 −0.11 0.52] is made of +0.60 from spin–orbit coupling in second variation and +0.00 from the dipolar fields between the atoms (without a sample's shape). Half the change in each element's spin–orbit energy is Ag +0.00, Mn +0.63, O −0.02. That splits what two elements cause together equally between them, and would add up to the first part if second order were exact.", "Orbital moments are means over a site's atoms, projected on orthogonalised (Löwdin) atomic orbitals, in second variation, and positive where parallel to the atom's spin.", "The dipolar part is summed over the spin density of the run without spin–orbit coupling. It leaves out each atom's field on itself, taking an atom to be all the points that lie nearest to it. With touching spheres as the atoms, it would be +0.01 meV per magnetic atom, in place of +0.00.", "In its projected form, r²SCAN sees the spin density only along the direction that is being tested, so a tilt of the spins away from that direction has no exchange field.", "The finest k-mesh has 1,280 points, with a smearing of 0.05 eV. The directions are compared by their free energies at that smearing. The PAW data and the cutoff, of 594 eV, are the defaults of the DFT code.", "The remaining notes are on the crystal's structure and ground state.", "In its magnetic order, a distortion strains the crystal by up to 0.3%, which is averaged out in the structure that is given."]}, "run_times": {"this_property": ["r²SCAN single point, 2 runs (8 atoms, spin-polarised): 18 s (84 k-points) and 26 s (160 k-points) on 4 vCPUs (Intel Xeon).", "NumPy and SciPy, dipolar sum over the spin density: 5 s on 4 vCPUs (Intel Xeon).", "r²SCAN single point with force-theorem magnetic anisotropy, continued from the converged state, 2 runs (8 atoms, 160 k-points, spin-polarised): 67 s and 4.5 min (1,280-point k-mesh for the non-self-consistent bands) on 4 vCPUs (Intel Xeon).", "Together these used 26 vCPU-minutes."]}}